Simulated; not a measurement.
{"formula": "TaMnSi2", "space_group": "Immm", "property": "Bader charges", "method": {"name": "r²SCAN, with Bader's analysis of the density", "program": "our DFT code", "known_error": "In our tests on over 100 crystals, our DFT code's and VASP's mean charges of an element differed by 0.01 e in the median, and by about 0.3 e at most, in perchlorates, where our DFT code's match a calculation with all the electrons."}, "notes": ["Sites are numbered by element in the order of the structure's list, and are given only where an element's atoms differ by 0.05 e or more.", "A Bader charge is not an oxidation state: in a salt it's usually smaller, and in an alloy it also counts how the atoms share the space.", "Our own script averages the atoms' charges, and gives any maximum of the density on a bond between two like atoms of a non-metal or metalloid to those atoms.", "Electrons between the atoms, as in an electride, count as an atom's unless the density has a maximum there.", "The values leave out spin–orbit coupling.", "The remaining notes are on the crystal's structure and ground state.", "r²SCAN can give a metal moments that are too large, or that the real one lacks, and can choose the wrong order."], "structure": {"cell": {"a": 4.986, "b": 7.694, "c": 16.625}, "sites": [["Ta", "4i", 0, 0, 0.1424], ["Ta", "8l", 0, 0.2628, 0.4069], ["Mn", "4g", 0, 0.2492, 0], ["Mn", "8k", 0.25, 0.25, 0.25], ["Si", "4e", 0.2583, 0, 0], ["Si", "4f", 0.2575, 0.5, 0], ["Si", "4i", 0, 0, 0.3028], ["Si", "4j", 0.5, 0, 0.209], ["Si", "8l", 0, 0.3488, 0.1343]], "relaxed_in": "r²SCAN", "starting_structure": "a calculated one from the Open Quantum Materials Database"}, "values": {"mean_charges_e": {"Ta": 1.13, "Mn": -0.07, "Si": -0.53}, "charges_of_unlike_sites_e": {"Ta1": 1.17, "Ta2": 1.1, "Mn1": -0.27, "Mn2": 0.02, "Si1": -0.85, "Si2": -0.28, "Si3": -0.46, "Si4": -0.66, "Si5": -0.46}, "mean_basin_volumes_Å3": {"Ta": 13.8, "Mn": 10.9, "Si": 14.2}}, "ground_state": {"method": "r²SCAN", "program": "our DFT code", "energy_above_hull_meV_per_atom": 20, "magnetic_order": "antiferromagnetic"}, "run_times": {"this_property": ["Our DFT code, r²SCAN single point with Bader charges (48 atoms, 160 k-points, spin-polarised): 6.3 min on 16 vCPUs (AMD EPYC)."]}}